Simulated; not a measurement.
{"material": "Al₀.₃₁₂₅Ga₀.₆₈₇₅N/Al₀.₁₂₅Ga₀.₈₇₅N on GaN(0001)", "family": "junctions of wurtzite nitrides and oxides", "design": {"substrate": "GaN", "face": "0001", "first": "Al0.3125Ga0.6875N", "second": "Al0.125Ga0.875N"}, "junction": "Al₀.₃₁₂₅Ga₀.₆₈₇₅N/Al₀.₁₂₅Ga₀.₈₇₅N on GaN(0001)", "substrate": "GaN", "face": "0001", "method": "VASP. Each layer is strained to the substrate's lattice and relaxed in r²SCAN+rVV10. Its band edges are HSE06's, plus the shift that spin–orbit coupling gives the valence edge in r²SCAN. A superlattice of the two, relaxed in r²SCAN, lines them up. An alloy's conduction edge is the centre of its lowest unfolded valley.", "check_against_measurements": {"summary": "Against ten measured wurtzite junctions, all with GaN or ZnO as one side, changes in the barrier for holes were worse than predicting none. That comes from ScAlN on GaN, which missed a second-hand value (Jin et al., 2020, as quoted by Lonergan et al., 2026) by 0.79 eV. Our DFT code gives the same barrier within 0.01, and the cause is unchecked. Scandium was left out of these rules after that was seen. The other nine missed by 0.07 on average, where their measured barriers average only 0.11 and none is over 0.25, so they miss the bar too. Of four barriers for electrons, two came out at about half the measured value, and one at over twice it. Larger barriers are unchecked, and the gaps weren't scored.", "properties": {"barrier for electrons": {"bar": "missed, with only four measured junctions against the six needed, which were 0.18 eV off on barriers that average 0.33", "least_change_taken_as_resolved": "0.35 eV"}, "barrier for holes": {"bar": "missed, with an error in a change of 0.25 eV, or 0.09 without one junction with scandium, where predicting no change has 0.17 and the bar is half of that", "least_change_taken_as_resolved": "0.35 eV"}}, "failed": {"barrier for holes, counting one junction with scandium, which was then left out of the family": "an error in a change of 0.25 eV, against a bar of 0.09 and 0.17 for predicting no change"}}, "limits": "The atoms are at rest and the interfaces abrupt. Each layer is taken as coherent and uniform, whether or not it could be grown so. This method's gaps are mostly too small, by up to about 0.3 eV in cubic III–V compounds, 0.5 in cubic II–VI ones and 0.9 in ZnO, so it can close a narrow gap that is really open. On this polar face the layers' polarisation gives them fields. The barriers are the steps at the interfaces, without those. An alloy's small cell can split its top valence bands without any strain, which lifts its valence edge. The small cell also mixes the valleys, so the conduction edge can lie 0.3 eV above the cell's lowest level, and is then uncertain by about 0.1. The line-up is the mean over two cuts of the alloy's cell, of which the first is shown.", "definition": "A barrier is the step in energy that a carrier meets in passing from the first layer into the second, as the mean of the superlattice's two interfaces. For electrons it is the second layer's conduction edge less the first's, and for holes the first layer's valence edge less the second's.", "barriers_eV": {"HSE06": {"electrons": -0.217, "holes": -0.113}, "HSE06 with spin–orbit coupling": {"electrons": -0.217, "holes": -0.112}}, "alignment_as_calculated": "of type I, with both carriers in the second layer, though its smaller barrier is near enough to zero for the method's error to change the type", "fields_along_0001_in_the_superlattices_layers_MV_per_cm": [0.7, -0.9], "first_layer": {"material": "Al0.3125Ga0.6875N", "cell": "one special quasirandom structure of 32 atoms", "unstrained_a_by_Vegards_law_A": 3.157, "mean_strain_in_plane_percent": 0.79, "strain_along_growth_axis_percent": -0.25, "mean_tensile_stress_in_plane_GPa": 3.8, "mean_bond_lengths_A": {"Al–N": 1.904, "Ga–N": 1.953}, "band_gap_eV": {"HSE06": 3.796, "HSE06 with spin–orbit coupling": 3.795}, "HSE06_valleys_above_conduction_edge_eV": {"Γ": [0.0], "U": [1.82, 1.82, 1.81], "K": [2.54], "M": [2.58, 2.58, 2.59]}, "r2SCAN_splitting_of_top_two_valence_bands_by_strain_and_the_cells_low_symmetry_eV": 0.028, "structure_before_relaxing": {"cell_A": [[6.364, 0.0, 0.0], [-3.182, 5.511, 0.0], [0.0, 0.0, 10.182]], "symbols": ["Al", "N", "Ga", "N", "Al", "N", "Ga", "N", "Al", "N", "Ga", "N", "Ga", "N", "Ga", "N", "Ga", "N", "Al", "N", "Ga", "N", "Ga", "N", "Al", "N", "Ga", "N", "Ga", "N", "Ga", "N"], "positions_A": [[0.0, 1.837, 1.273], [0.0, 1.837, 3.182], [1.591, 0.919, 3.818], [1.591, 0.919, 0.636], [0.0, 1.837, 6.364], [0.0, 1.837, 8.273], [1.591, 0.919, 8.909], [1.591, 0.919, 5.727], [-1.591, 4.593, 1.273], [-1.591, 4.593, 3.182], [0.0, 3.674, 3.818], [0.0, 3.674, 0.636], [-1.591, 4.593, 6.364], [-1.591, 4.593, 8.273], [0.0, 3.674, 8.909], [0.0, 3.674, 5.727], [3.182, 1.837, 1.273], [3.182, 1.837, 3.182], [4.773, 0.919, 3.818], [4.773, 0.919, 0.636], [3.182, 1.837, 6.364], [3.182, 1.837, 8.273], [4.773, 0.919, 8.909], [4.773, 0.919, 5.727], [1.591, 4.593, 1.273], [1.591, 4.593, 3.182], [3.182, 3.674, 3.818], [3.182, 3.674, 0.636], [1.591, 4.593, 6.364], [1.591, 4.593, 8.273], [3.182, 3.674, 8.909], [3.182, 3.674, 5.727]]}, "structure_after_relaxing": {"cell_A": [[6.364, 0.0, 0.0], [-3.182, 5.511, 0.0], [0.0, 0.0, 10.204]], "symbols": ["Al", "N", "Ga", "N", "Al", "N", "Ga", "N", "Al", "N", "Ga", "N", "Ga", "N", "Ga", "N", "Ga", "N", "Al", "N", "Ga", "N", "Ga", "N", "Al", "N", "Ga", "N", "Ga", "N", "Ga", "N"], "positions_A": [[-0.003, 1.836, 1.273], [-0.037, 1.817, 3.164], [1.582, 0.918, 3.806], [1.553, 0.902, 0.685], [-0.005, 1.835, 6.351], [-0.003, 1.839, 8.25], [1.581, 0.923, 8.928], [1.556, 0.937, 5.763], [-1.589, 4.593, 1.259], [-1.589, 4.595, 3.149], [-0.0, 3.672, 3.796], [0.002, 3.67, 0.707], [-1.587, 4.592, 6.366], [-1.588, 4.591, 8.317], [0.002, 3.665, 8.939], [0.001, 3.634, 5.753], [3.185, 1.833, 1.273], [3.216, 1.814, 3.225], [4.781, 0.917, 3.802], [4.812, 0.899, 0.68], [3.189, 1.832, 6.354], [3.184, 1.836, 8.313], [4.782, 0.921, 8.93], [4.812, 0.937, 5.706], [1.589, 4.596, 1.271], [1.587, 4.636, 3.169], [3.181, 3.681, 3.795], [3.179, 3.713, 0.695], [1.589, 4.599, 6.356], [1.588, 4.593, 8.307], [3.18, 3.676, 8.939], [3.183, 3.677, 5.742]]}}, "second_layer": {"material": "Al0.125Ga0.875N", "cell": "one special quasirandom structure of 32 atoms", "unstrained_a_by_Vegards_law_A": 3.172, "mean_strain_in_plane_percent": 0.32, "strain_along_growth_axis_percent": -0.09, "mean_tensile_stress_in_plane_GPa": 1.6, "mean_bond_lengths_A": {"Al–N": 1.899, "Ga–N": 1.949}, "band_gap_eV": {"HSE06": 3.467, "HSE06 with spin–orbit coupling": 3.466}, "HSE06_valleys_above_conduction_edge_eV": {"Γ": [0.0], "U": [2.03, 2.03, 2.03], "K": [2.87], "M": [2.89, 2.9, 2.89]}, "r2SCAN_splitting_of_top_two_valence_bands_by_strain_and_the_cells_low_symmetry_eV": 0.006, "structure_before_relaxing": {"cell_A": [[6.364, 0.0, 0.0], [-3.182, 5.511, 0.0], [0.0, 0.0, 10.291]], "symbols": ["Al", "N", "Ga", "N", "Ga", "N", "Ga", "N", "Ga", "N", "Al", "N", "Ga", "N", "Ga", "N", "Ga", "N", "Ga", "N", "Ga", "N", "Ga", "N", "Ga", "N", "Ga", "N", "Ga", "N", "Ga", "N"], "positions_A": [[0.0, 1.837, 1.286], [0.0, 1.837, 3.216], [1.591, 0.919, 3.859], [1.591, 0.919, 0.643], [0.0, 1.837, 6.432], [0.0, 1.837, 8.361], [1.591, 0.919, 9.004], [1.591, 0.919, 5.788], [-1.591, 4.593, 1.286], [-1.591, 4.593, 3.216], [0.0, 3.674, 3.859], [0.0, 3.674, 0.643], [-1.591, 4.593, 6.432], [-1.591, 4.593, 8.361], [0.0, 3.674, 9.004], [0.0, 3.674, 5.788], [3.182, 1.837, 1.286], [3.182, 1.837, 3.216], [4.773, 0.919, 3.859], [4.773, 0.919, 0.643], [3.182, 1.837, 6.432], [3.182, 1.837, 8.361], [4.773, 0.919, 9.004], [4.773, 0.919, 5.788], [1.591, 4.593, 1.286], [1.591, 4.593, 3.216], [3.182, 3.674, 3.859], [3.182, 3.674, 0.643], [1.591, 4.593, 6.432], [1.591, 4.593, 8.361], [3.182, 3.674, 9.004], [3.182, 3.674, 5.788]]}, "structure_after_relaxing": {"cell_A": [[6.364, 0.0, 0.0], [-3.182, 5.511, 0.0], [0.0, 0.0, 10.3]], "symbols": ["Al", "N", "Ga", "N", "Ga", "N", "Ga", "N", "Ga", "N", "Al", "N", "Ga", "N", "Ga", "N", "Ga", "N", "Ga", "N", "Ga", "N", "Ga", "N", "Ga", "N", "Ga", "N", "Ga", "N", "Ga", "N"], "positions_A": [[0.0, 1.84, 1.289], [-0.0, 1.879, 3.19], [1.584, 0.922, 3.846], [1.553, 0.937, 0.676], [0.0, 1.844, 6.422], [-0.0, 1.839, 8.37], [1.587, 0.919, 9.016], [1.589, 0.919, 5.796], [-1.587, 4.592, 1.289], [-1.556, 4.574, 3.244], [-0.0, 3.668, 3.84], [0.0, 3.633, 0.67], [-1.582, 4.589, 6.421], [-1.586, 4.593, 8.376], [-0.0, 3.671, 9.018], [-0.0, 3.671, 5.739], [3.182, 1.836, 1.28], [3.182, 1.838, 3.225], [4.78, 0.922, 3.846], [4.811, 0.937, 0.676], [3.182, 1.835, 6.431], [3.182, 1.834, 8.385], [4.777, 0.919, 9.016], [4.775, 0.919, 5.796], [1.587, 4.592, 1.289], [1.556, 4.574, 3.244], [3.182, 3.676, 3.855], [3.182, 3.677, 0.654], [1.582, 4.589, 6.421], [1.586, 4.593, 8.376], [3.182, 3.676, 9.005], [3.182, 3.674, 5.805]]}}, "superlattice_before_relaxing": {"cell_A": [[6.364, 0.0, 0.0], [-3.182, 5.511, 0.0], [0.0, 0.0, 30.757]], "symbols": ["Al", "N", "Ga", "N", "Al", "N", "Ga", "N", "Al", "N", "Ga", "N", "Ga", "N", "Ga", "N", "Ga", "N", "Al", "N", "Ga", "N", "Ga", "N", "Al", "N", "Ga", "N", "Ga", "N", "Ga", "N", "Al", "N", "Ga", "N", "Al", "N", "Ga", "N", "Ga", "N", "Al", "N", "Al", "N", "Ga", "N", "Al", "N", "Ga", "N", "Ga", "N", "Ga", "N", "Ga", "N", "Al", "N", "Ga", "N", "Ga", "N", "Ga", "N", "Ga", "N", "Ga", "N", "Ga", "N", "Ga", "N", "Ga", "N", "Ga", "N", "Ga", "N", "Al", "N", "Ga", "N", "Ga", "N", "Al", "N", "Ga", "N", "Ga", "N", "Ga", "N", "Ga", "N"], "positions_A": [[-0.003, 1.836, 1.273], [-0.037, 1.817, 3.164], [1.582, 0.918, 3.806], [1.553, 0.902, 0.685], [-0.005, 1.835, 6.351], [-0.003, 1.839, 8.25], [1.581, 0.923, 8.928], [1.556, 0.937, 5.763], [-1.589, 4.593, 1.259], [-1.589, 4.595, 3.149], [-0.0, 3.672, 3.796], [0.002, 3.67, 0.707], [-1.587, 4.592, 6.366], [-1.588, 4.591, 8.317], [0.002, 3.665, 8.939], [0.001, 3.634, 5.753], [3.185, 1.833, 1.273], [3.216, 1.814, 3.225], [4.781, 0.917, 3.802], [4.812, 0.899, 0.68], [3.189, 1.832, 6.354], [3.184, 1.836, 8.313], [4.782, 0.921, 8.93], [4.812, 0.937, 5.706], [1.589, 4.596, 1.271], [1.587, 4.636, 3.169], [3.181, 3.681, 3.795], [3.179, 3.713, 0.695], [1.589, 4.599, 6.356], [1.588, 4.593, 8.307], [3.18, 3.676, 8.939], [3.183, 3.677, 5.742], [-0.003, 1.836, 11.477], [-0.037, 1.817, 13.369], [1.582, 0.918, 14.011], [1.553, 0.902, 10.889], [-1.589, 4.593, 11.464], [-1.589, 4.595, 13.353], [-0.0, 3.672, 14.0], [0.002, 3.67, 10.911], [3.185, 1.833, 11.477], [3.216, 1.814, 13.429], [4.781, 0.917, 14.006], [4.812, 0.899, 10.884], [1.589, 4.596, 11.475], [1.587, 4.636, 13.373], [3.181, 3.681, 13.999], [3.179, 3.713, 10.899], [0.0, 1.84, 16.595], [0.0, 1.879, 18.496], [1.584, 0.922, 19.152], [1.553, 0.937, 15.982], [0.0, 1.844, 21.728], [0.0, 1.839, 23.676], [1.587, 0.919, 24.322], [1.589, 0.919, 21.102], [-1.587, 4.592, 16.595], [-1.556, 4.574, 18.551], [0.0, 3.668, 19.146], [0.0, 3.633, 15.976], [-1.582, 4.589, 21.727], [-1.586, 4.593, 23.682], [0.0, 3.671, 24.324], [0.0, 3.671, 21.045], [3.182, 1.836, 16.586], [3.182, 1.838, 18.531], [4.78, 0.922, 19.152], [4.811, 0.937, 15.982], [3.182, 1.835, 21.737], [3.182, 1.834, 23.691], [4.777, 0.919, 24.322], [4.775, 0.919, 21.102], [1.587, 4.592, 16.595], [1.556, 4.574, 18.551], [3.182, 3.676, 19.161], [3.182, 3.677, 15.96], [1.582, 4.589, 21.727], [1.586, 4.593, 23.682], [3.182, 3.676, 24.311], [3.182, 3.674, 21.111], [0.0, 1.84, 26.895], [0.0, 1.879, 28.796], [1.584, 0.922, 29.452], [1.553, 0.937, 26.282], [-1.587, 4.592, 26.896], [-1.556, 4.574, 28.851], [0.0, 3.668, 29.446], [0.0, 3.633, 26.276], [3.182, 1.836, 26.886], [3.182, 1.838, 28.831], [4.78, 0.922, 29.452], [4.811, 0.937, 26.282], [1.587, 4.592, 26.896], [1.556, 4.574, 28.851], [3.182, 3.676, 29.461], [3.182, 3.677, 26.261]]}, "superlattice_after_relaxing": {"cell_A": [[6.364, 0.0, 0.0], [-3.182, 5.511, 0.0], [0.0, 0.0, 30.757]], "symbols": ["Al", "N", "Ga", "N", "Al", "N", "Ga", "N", "Al", "N", "Ga", "N", "Ga", "N", "Ga", "N", "Ga", "N", "Al", "N", "Ga", "N", "Ga", "N", "Al", "N", "Ga", "N", "Ga", "N", "Ga", "N", "Al", "N", "Ga", "N", "Al", "N", "Ga", "N", "Ga", "N", "Al", "N", "Al", "N", "Ga", "N", "Al", "N", "Ga", "N", "Ga", "N", "Ga", "N", "Ga", "N", "Al", "N", "Ga", "N", "Ga", "N", "Ga", "N", "Ga", "N", "Ga", "N", "Ga", "N", "Ga", "N", "Ga", "N", "Ga", "N", "Ga", "N", "Al", "N", "Ga", "N", "Ga", "N", "Al", "N", "Ga", "N", "Ga", "N", "Ga", "N", "Ga", "N"], "positions_A": [[-0.003, 1.842, 1.246], [-0.037, 1.819, 3.141], [1.58, 0.917, 3.788], [1.553, 0.901, 0.672], [-0.005, 1.835, 6.345], [-0.003, 1.839, 8.246], [1.582, 0.923, 8.929], [1.554, 0.937, 5.749], [-1.584, 4.589, 1.235], [-1.586, 4.593, 3.127], [0.0, 3.67, 3.783], [0.002, 3.669, 0.635], [-1.587, 4.592, 6.358], [-1.588, 4.591, 8.313], [0.002, 3.665, 8.941], [0.001, 3.633, 5.743], [3.185, 1.832, 1.262], [3.216, 1.814, 3.212], [4.782, 0.916, 3.786], [4.811, 0.898, 0.663], [3.189, 1.832, 6.344], [3.184, 1.836, 8.307], [4.781, 0.921, 8.931], [4.813, 0.937, 5.693], [1.583, 4.592, 1.244], [1.585, 4.634, 3.146], [3.181, 3.682, 3.778], [3.18, 3.712, 0.681], [1.589, 4.599, 6.348], [1.588, 4.593, 8.303], [3.18, 3.676, 8.942], [3.183, 3.677, 5.729], [-0.003, 1.837, 11.485], [-0.037, 1.817, 13.378], [1.58, 0.918, 14.028], [1.553, 0.903, 10.895], [-1.589, 4.594, 11.473], [-1.589, 4.596, 13.364], [0.0, 3.672, 14.015], [0.002, 3.67, 10.916], [3.184, 1.833, 11.488], [3.216, 1.815, 13.445], [4.783, 0.917, 14.024], [4.811, 0.899, 10.889], [1.589, 4.597, 11.484], [1.587, 4.638, 13.384], [3.18, 3.684, 14.017], [3.179, 3.714, 10.905], [-0.005, 1.839, 16.584], [-0.003, 1.88, 18.491], [1.584, 0.924, 19.146], [1.553, 0.937, 15.987], [0.0, 1.844, 21.73], [-0.0, 1.839, 23.685], [1.586, 0.918, 24.333], [1.589, 0.921, 21.103], [-1.585, 4.592, 16.597], [-1.556, 4.574, 18.554], [0.001, 3.669, 19.144], [0.002, 3.634, 15.973], [-1.583, 4.59, 21.726], [-1.586, 4.593, 23.689], [-0.001, 3.67, 24.332], [0.001, 3.671, 21.046], [3.19, 1.833, 16.572], [3.185, 1.837, 18.525], [4.78, 0.923, 19.152], [4.816, 0.937, 15.93], [3.182, 1.835, 21.74], [3.182, 1.833, 23.701], [4.777, 0.918, 24.332], [4.775, 0.92, 21.106], [1.588, 4.6, 16.588], [1.556, 4.577, 18.548], [3.181, 3.676, 19.156], [3.183, 3.681, 15.966], [1.583, 4.59, 21.728], [1.586, 4.593, 23.69], [3.182, 3.676, 24.32], [3.181, 3.674, 21.112], [-0.0, 1.841, 26.908], [-0.0, 1.882, 28.812], [1.581, 0.921, 29.471], [1.552, 0.936, 26.299], [-1.586, 4.59, 26.911], [-1.554, 4.571, 28.872], [0.001, 3.667, 29.475], [-0.001, 3.632, 26.289], [3.181, 1.835, 26.903], [3.181, 1.837, 28.855], [4.782, 0.92, 29.467], [4.811, 0.937, 26.299], [1.585, 4.59, 26.909], [1.553, 4.571, 28.868], [3.18, 3.678, 29.481], [3.182, 3.677, 26.277]]}, "run_times": ["r²SCAN+rVV10 relaxation of a strained layer in VASP, 2 runs (32 atoms): 610 to 1,412 s each on 16 vCPUs (AMD EPYC).", "r²SCAN and HSE06 levels of a strained layer in VASP, 2 runs (32 atoms): 1,461 to 2,691 s each on 16 vCPUs (AMD EPYC, Intel Xeon).", "r²SCAN levels of a strained layer, without and with spin–orbit coupling, in VASP, 2 runs (32 atoms): 455 to 847 s each on 16 vCPUs (AMD EPYC, Intel Xeon).", "r²SCAN relaxation of the superlattice in VASP, 2 runs (96 atoms): 1,793 to 1,799 s each on 60 vCPUs (AMD EPYC)."]}